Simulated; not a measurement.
{"formula": "Ag2MgTiS4", "space_group": "I-4", "property": "band gap", "method": {"name": "HSE06, without phonons or spin–orbit coupling, but for the values that name the coupling", "program": "dft", "known_error": "In our tests on nine compounds of Cu with an early transition metal, HSE06 was usually too wide, by 0.3 eV on average, and in two such oxides of Ag it was within 0.25."}, "notes": ["HSE06's band edges were sought on its k-mesh, at points where the ground state's bands lie at or near their edges, and where its own levels pointed to a narrower gap. So a place that symmetry doesn't fix is usually taken from those bands, and is only rough.", "Coordinates of k are in the reciprocal axes of the conventional cell."], "structure": {"cell": {"a": 5.747, "c": 10.998}, "sites": [["Ag", "2a", 0, 0, 0], ["Ag", "2c", 0, 0.5, 0.25], ["Mg", "2b", 0, 0, 0.5], ["Ti", "2d", 0, 0.5, 0.75], ["S", "8g", 0.2212, 0.2632, 0.6307]], "relaxed_in": "r²SCAN", "starting_structure": "a calculated one from the Alexandria database"}, "values": {"band_gap_eV": 2.38, "gap_type": "indirect", "valence_top_at": "near k = (0.46, 0.04, 0)", "conduction_bottom_at": "zone-boundary point k = (0, 0, 1)", "least_direct_gap_eV": 2.77, "least_direct_gap_at": "near k = (0.58, 0.01, 0)", "band_gap_with_spin_orbit_eV": 2.36}, "ground_state": {"method": "r²SCAN", "program": "dft", "energy_above_hull_meV_per_atom": 27, "band_gap_eV": 1.59, "magnetic_order": "none"}, "notes_on_the_results": {"notes": ["The gap with spin–orbit coupling is HSE06's, less the 0.02 eV that the coupling takes from the gap in r²SCAN on this structure."]}, "run_times": {"this_property": ["HSE06 single point with band energies (8 atoms, 4×4×4 k-mesh, bands at 2 k-points): 26 s on 16 vCPUs (AMD EPYC).", "r²SCAN+SOC single point with band energies (8 atoms, 4×4×4 k-mesh, with a search for the band edges over many further k-points): 15 s on 16 vCPUs (AMD EPYC).", "Together these used 11 vCPU-minutes.", "Of these, the runs added for a study of the band edges with spin–orbit coupling (methods run: r²SCAN+SOC) used 4.0 vCPU-minutes.", "A calculation may also rest on runs that weren't added for it."]}}